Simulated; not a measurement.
{"formula": "PdPtZn6", "space_group": "Fmmm", "property": "plasma frequency and Fermi velocity", "method": {"name": "r²SCAN", "program": "The DFT code and BoltzTraP2 26.3.1", "known_error": "In our tests on 28 metals, its plasma frequencies missed the measured ones by 13% in the median and were mostly too high, most of all in the magnets Fe and FeSn, at 1.7 and 2.6 times the measured."}, "notes": ["BoltzTraP2 interpolated the bands from 2032 irreducible k-points. The sums over the Fermi surface are at 300 K, without spin–orbit coupling. The plasma frequency is Drude's, unscreened. All electrons are taken to have one mean free path λ, which isn't calculated. Correlations that make electrons heavier are left out."], "caution": "The crystal's structure or ground state is in some doubt; see the notes after the results.", "structure": {"cell": {"a": 5.706, "b": 7.345, "c": 10.767}, "sites": [["Pd", "4a", 0, 0, 0], ["Pt", "4b", 0, 0, 0.5], ["Zn", "8i", 0, 0, 0.2512], ["Zn", "16j", 0.25, 0.25, 0.1231]], "relaxed_in": "r²SCAN", "starting_structure": "a calculated one from the Alexandria database"}, "values": {"plasma_frequency_eV": 7.46, "rms_fermi_velocity_1e5_m_per_s": 10.6, "resistivity_times_mean_free_path_1e-16_ohm_m2": 9.86, "lowest_plasma_frequency_eV": 6.52, "highest_plasma_frequency_eV": 8.19, "resistivity_times_mean_free_path_along_best_axis_1e-16_ohm_m2": 8.64, "resistivity_times_mean_free_path_along_worst_axis_1e-16_ohm_m2": 12.8}, "ground_state": {"method": "r²SCAN", "program": "dft", "energy_above_hull_meV_per_atom": 78, "magnetic_order": "none"}, "notes_on_the_results": {"notes": ["The plasma frequency is 8.19 eV along b, 7.57 along c and 6.52 along a, with a root mean square of 7.46. On their own k-mesh, these sums have 0.27 states per eV and atom at the Fermi level.", "The resistivity times λ is 8.64 × 10⁻¹⁶ Ω m² along b, 9.04 along c and 12.8 along a, with a harmonic mean of 9.86.", "The remaining notes are on the crystal's structure and ground state.", "Another structure of this formula, one from Alexandria in space group P4/mmm, lies 46 meV per atom below the crystal."]}, "run_times": {"this_property": ["r²SCAN single point with band energies (8 atoms, 384 k-points, bands at 129 k-points): 37 s on 4 vCPUs (Intel Xeon).", "r²SCAN single point with band energies, 6 runs (8 atoms, 384 k-points): from 8 s (bands at 320 k-points) to 44 s (bands at 2,032 k-points) on 16 vCPUs, summing to 2.0 min.", "BoltzTraP2, band interpolation and Boltzmann transport, 4 runs (8 atoms, 5 bands): from 12 s (296 irreducible k-points) to 23 s (2,032 irreducible k-points) on 4 vCPUs (Intel Xeon), summing to 60 s.", "Together these used 38 vCPU-minutes."]}}